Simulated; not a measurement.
{"formula": "ZnSc3N2", "space_group": "P6_3/mmc", "property": "band gap", "method": {"name": "HSE06, without phonons or spin–orbit coupling", "program": "dft", "known_error": "In our tests HSE06 closed several narrow gaps, of up to 0.3 eV, and an optical one of 0.75 eV. A zero can also be false where the real crystal has a lower symmetry."}, "notes": ["The calculation keeps the crystal's symmetry, so it could miss a gap that needs orbitals or charges to order, or atoms to pair."], "caution": "Some of these results are doubtful; see the notes after them.", "structure": {"cell": {"a": 3.192, "c": 19.443}, "sites": [["Zn", "2b", 0, 0, 0.25], ["Sc", "2a", 0, 0, 0], ["Sc", "4f", "1/3", "2/3", 0.1299], ["N", "4f", "1/3", "2/3", 0.5684]], "relaxed_in": "r²SCAN", "starting_structure": "a calculated one from the Open Quantum Materials Database"}, "values": {"band_gap_eV": 0.0}, "ground_state": {"method": "r²SCAN", "program": "dft", "energy_above_hull_meV_per_atom": 97, "band_gap_eV": 0.0, "magnetic_order": "ferromagnetic", "kind_of_order_is_decided_in_this_method": false}, "notes_on_the_results": {"notes": ["HSE06 loses the moments that r²SCAN has, so its result is for a state without any.", "The remaining notes are on the crystal's structure and ground state.", "DFT often gives a metal weak moments that the real one lacks, so this one's may not be real."]}, "run_times": {"this_property": ["HSE06 single point with band energies (12 atoms, 162 k-points, bands at 8 k-points, spin-polarised): 9.6 min on 16 vCPUs (Intel Xeon)."]}}